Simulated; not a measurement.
{"formula": "TlCuPSe3", "space_group": "P2_1/c", "property": "orbital make-up of the electronic states", "method": {"name": "r²SCAN, with Löwdin's projections of the states", "program": "our DFT code", "known_error": "In our tests on 61 crystals, our DFT code and VASP agreed within 0.05 eV on a centre and 1 point on a share nine times in ten, but another choice of orbitals often changes a share by 10 to 60% of itself, and typically moves a centre by 0.1 eV, or by 0.3 for an early metal's d and 0.7 for a metal's p."}, "notes": ["Our DFT code projects the states on free atoms' orbitals, made orthogonal by Löwdin's method, and our own script averages over energy, so counts and shares are approximate.", "A shell's centre is the mean energy of the middle 80% of its filled states, over all its element's atoms, and its marks are the means around their 10% and 90% points. Its count includes its share of the bonds, so a formally empty shell has one too.", "The shares of the highest filled and the lowest empty state are means over any states that are degenerate with them. Those within 0.3 eV can differ, since a flatter band nearby can outweigh that state.", "The rest of the states lies in shells that aren't named, such as most elements' outer s, or in no orbital, as between the atoms. Most metals' empty p shells aren't projected on, so their neighbours' counts and shares take in part of that weight.", "These states are calculated without spin–orbit coupling, which would split Se 4p and Tl 6p.", "The remaining notes are on the crystal's structure and ground state.", "r²SCAN puts Cu's and Ag's filled d levels too high, so such a compound's gap is typically 0.6 to 1.1 eV too narrow, and can close.", "With spin–orbit coupling a gap in r²SCAN is usually too narrow, so it needn't be nearer the real one than the gap without."], "caution": "The crystal's structure or ground state is in some doubt; see the notes after the results.", "values": {"filled_shells": {"Tl 6s": {"electrons_per_atom": 1.9, "centre_eV": -4.69, "lower_mark_eV": -5.8, "upper_mark_eV": -1.5}, "Tl 6p": {"electrons_per_atom": 0.9, "centre_eV": null, "lower_mark_eV": null, "upper_mark_eV": -0.7}, "Cu 3d": {"electrons_per_atom": 9.7, "centre_eV": -1.54, "lower_mark_eV": -2.8, "upper_mark_eV": -0.4}, "P 3p": {"electrons_per_atom": 3.0, "centre_eV": null, "lower_mark_eV": null, "upper_mark_eV": -2.4}, "Se 4p": {"electrons_per_atom": 4.5, "centre_eV": -2.54, "lower_mark_eV": -5.9, "upper_mark_eV": -0.4}}, "shares_within_0.3_eV_of_the_valence_band_top_percent": {"Se 4p": 58, "Cu 3d": 35, "P 3p": 2, "Tl 6p": 1, "Tl 6s": 1, "the rest": 3}, "shares_within_0.3_eV_of_the_conduction_band_bottom_percent": {"Se 4p": 35, "Tl 6p": 26, "P 3p": 9, "Cu 3d": 2, "the rest": 27}, "shares_of_the_highest_filled_state_percent": {"Se 4p": 66, "Cu 3d": 30, "Tl 6p": 1, "P 3p": 1, "the rest": 3}, "shares_of_the_lowest_empty_state_percent": {"Se 4p": 43, "Tl 6p": 12, "P 3p": 7, "Cu 3d": 3, "the rest": 34}}, "structure": {"cell": {"a": 7.634, "b": 9.256, "c": 11.476, "beta": 130.62}, "sites": [["Tl", "4e", 0.2149, 0.032, 0.2537], ["Cu", "4e", 0.4162, 0.164, 0.734], ["P", "4e", 0.426, 0.6019, 0.4297], ["Se", "4e", 0.1763, 0.5259, 0.1931], ["Se", "4e", 0.27, 0.2226, 1.0064], ["Se", "4e", 0.2707, 0.7236, 0.5093]], "relaxed_in": "r²SCAN", "starting_structure": "a measured one from the Crystallography Open Database"}, "ground_state": {"method": "r²SCAN", "program": "our DFT code", "energy_above_hull_meV_per_atom": 0, "magnetic_order": "none"}, "notes_on_the_results": {"notes": ["Part of Tl 6p lies far down, among the s bands, which pull its lower mark down to −12.4 eV, and can pull its centre too, which comes out at −3.26 eV, so neither is given as a value.", "Part of P 3p lies far down, among the s bands, which pull its lower mark down to −13.2 eV, and can pull its centre too, which comes out at −6.33 eV, so neither is given as a value.", "Energies are from the valence-band top, and states are counted down to −12 eV, or −17 for Tl 6s, Tl 6p, P 3p and Se 4p. A shell may have gaps between its marks, so its centre is a mean and needn't be a level. Weight in a distant band can pull a mark far out, and the centre too.", "The remaining notes are on the crystal's structure and ground state.", "The ground state's band edges weren't searched for again with spin–orbit coupling, so its gap with that may be too wide."]}, "run_times": {"this_property": ["Our DFT code, r²SCAN single point with density of states (24 atoms, 36 k-points, 336-point k-mesh for the density of states): 1.8 min on 16 vCPUs (AMD EPYC)."]}}